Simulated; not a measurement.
{"formula": "Tl2UO2(TeO3)2", "space_group": "P2_1/c", "property": "spin–orbit splittings at the band edges", "method": {"name": "r²SCAN with spin–orbit coupling", "program": "dft", "known_error": "In our tests on 11 semiconductors with no atom heavier than tellurium, r²SCAN's split-off energies were typically 5% under the measured ones (in Carrier and Wei, arXiv:cond-mat/0403409), while its gaps are usually too narrow, and its spin splittings have had only one test against measurement (Sakano et al., arXiv:1205.3005)."}, "notes": ["The bands, and so the gap, were made self-consistent with spin–orbit coupling, with no atom moved.", "The crystal has an inversion, which with time reversal keeps every level twofold, so no band's spins are split.", "Coordinates of k are in the reciprocal axes of the conventional cell.", "The remaining notes are on the crystal's structure and ground state.", "Where empty 5f levels set the gap, that in r²SCAN+rVV10 can be far narrower than a hybrid functional's, and we haven't tested it against measurement.", "With spin–orbit coupling a gap in r²SCAN+rVV10 is usually too narrow, so it needn't be nearer the real one than the gap without."], "caution": "The crystal's structure or ground state is in some doubt; see the notes after the results.", "structure": {"cell": {"a": 5.454, "b": 8.146, "c": 21.181, "beta": 102.82}, "sites": [["Tl", "4e", 0.0789, 0.1718, 0.3523], ["Tl", "4e", 0.2809, 0.6069, 0.5512], ["U", "4e", 0.1027, 0.6792, 0.357], ["Te", "4e", 0.3185, 0.0696, 0.5514], ["Te", "4e", 0.4869, 0.5778, 0.7353], ["O", "4e", 0.0702, 0.1712, 0.7023], ["O", "4e", 0.121, 0.2499, 0.0694], ["O", "4e", 0.1717, 0.5114, 0.6814], ["O", "4e", 0.2768, 0.5335, 0.4178], ["O", "4e", 0.3267, 0.6025, 0.2865], ["O", "4e", 0.3843, 0.62, 0.888], ["O", "4e", 0.3976, 0.156, 0.4772], ["O", "4e", 0.4617, 0.2315, 0.8247]], "relaxed_in": "r²SCAN+rVV10", "starting_structure": "a measured one from the Crystallography Open Database"}, "values": {"r²SCAN_gap_without_the_coupling_eV": 1.91, "r²SCAN_gap_with_the_coupling_eV": 1.74, "valence_top_at": "zone-boundary point k = (0.5, 0, 0)", "conduction_bottom_at": "Γ", "valence_spin_splitting_meV": 0, "valence_spin_splitting_coefficient_α_eV_Å": 0, "conduction_spin_splitting_meV": 0, "conduction_spin_splitting_coefficient_α_eV_Å": 0}, "ground_state": {"method": "r²SCAN+rVV10", "program": "dft", "energy_above_hull_meV_per_atom": 0, "magnetic_order": "none"}, "notes_on_the_results": {"notes": ["Without the coupling, neither edge is a threefold level that lies clear of the other bands, so no split-off energy is given.", "The remaining notes are on the crystal's structure and ground state.", "The ground state's band edges weren't searched for again with spin–orbit coupling, so its gap with that may be too wide."]}, "run_times": {"this_property": ["r²SCAN single point, 2 runs (52 atoms): 26 s (12 k-points) and 43 s (48 k-points) on 16 vCPUs (Intel Xeon).", "r²SCAN single point with band energies, 2 runs (52 atoms, 12 k-points): 26 s (bands at 7 k-points) and 96 s (bands at 61 k-points) on 16 vCPUs (Intel Xeon).", "r²SCAN+SOC single point with band energies (52 atoms, 12 k-points, with a search for the band edges over many further k-points): 47 s on 16 vCPUs (Intel Xeon).", "Together these used 63 vCPU-minutes."]}}